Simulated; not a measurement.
{"material": "GaN with Ca on 4.17% of the cation sites and Si on 4.17% of the cation sites, stress-free", "series": ["Wurtzites with 2 Ca on cation sites and 2 Si on cation sites, in a cell of 48 formula units, stress-free: the host changes", "GaN with 2 X on cation sites and 2 Si on cation sites, in a cell of 48 formula units, stress-free: the element X changes", "GaN with 2 Ca on cation sites and 2 X on cation sites, in a cell of 48 formula units, stress-free: the element X changes", "GaN with n Ca on cation sites and n Si on cation sites, in a cell of 48 formula units, stress-free: the number n changes"], "method": "Plane-wave PAW DFT in our DFT code, with static nuclei, in a neutral periodic cell of 48 formula units, Ga44Ca2Si2N48. Structures were searched with the learned potential PET-MAD, which also proposed the steps, and relaxed on r²SCAN+rVV10's forces at the k-point (¼, ¼, ¼). Values in r²SCAN, PBEsol and LDA are each relaxed again in that functional, on its own lattice, and HSE06's are single points on the r²SCAN+rVV10 structures. Energies, gaps and charges are taken on four k-points that include Γ, after a search for lower electronic states, which also tries spin in the main method, and in the others if the gap is narrow. A gap is between the last filled and the first empty level there, a defect's included. The smooth cutoff is centred at 570 eV, or 510 eV in HSE06. The cell's size and c/a are free, and it keeps its hexagonal shape. The cations are in one fixed quasi-random arrangement. Coordinations are Hoppe's effective ones, with their weighted bond lengths. The dopants' and vacancies' sites aren't searched again in the reversed state, so it can differ in energy. Uniform reversal is a climbing elastic band on which the columns of atoms along c are held in step. The atoms are otherwise free. A barrier is its top over the starting state. That top wasn't tested for a second unstable direction, so a lower way may lie beside it. The polarisation is half the charge that a reversal moves along c, by Berry phases. Those phases, and the images' and the reversed state's energies, are at (¼, ¼, ¼). The steepest slope is the field along c at which the band's own path would run downhill throughout. Nothing is relaxed in a field, so it only estimates the intrinsic coercive field. Real films switch by nuclei and moving walls, at lower fields. The free path holds no atoms, and its barrier depends on the cell's size. It was searched with PET-MAD, on which its way between the saddles rests. The other methods have only the saddle that is highest in the main one.", "known_errors": ["The checks against measurements give mean differences, for r²SCAN+rVV10 unless another method is named. Our marks were set beforehand. A value's is in brackets, and changes between compositions or stresses have to be within 50% of their size, with 80% going the right way.", "The polarisation, against the remanent one of AlScN, AlBN, AlYN, AlGdN, GaScN and ZnMgO films: 7% off on 15 values (mark 10%); the changes are 37% off; 6 of 6 go the right way. This met our marks.", "The steepest slope of a uniform reversal's energy against its polarisation, in stress-free cells, against alloy films' coercive fields: 4.0 times as large on 9 values (mark 50%). This missed our marks. In clamped AlScN it's 6 times. Films switch by nuclei and moving walls.", "That slope's relative changes, against those of coercive fields: the changes are 39% off; 12 of 14 go the right way. This met our marks.", "Barriers have no measured values. Other dopants weren't checked, nor the effects of vacancies.", "VASP's r²SCAN+rVV10 differs by 1% on 6 barriers (of 228 meV per formula unit on average).", "In undoped crystals, on 24 barriers (of 409 meV per formula unit on average), the differences from the RPA are 3% for r²SCAN+rVV10, 4% for r²SCAN, 8% for PBEsol, 4% for LDA and 2% for HSE06.", "The free path is searched twice, the second time harder, and the lower sound one is kept. ", "Our DFT code warns that the Berry phases' mesh is coarse, but 2×2×4 k-points changed 7 polarisations by 0.2% at most.", "Another quasi-random arrangement of the dopants changed 12 uniform barriers by 4% on average, and 19 meV per formula unit at most."], "starting_state": {"r²SCAN+rVV10": {"a_A": 3.189, "c_A": 5.188, "c_over_a": 1.627, "mean_u": 0.377, "least_and_most_buckling_of_a_column_A": [0.46, 0.76], "volume_per_cation_site_A3": 22.84, "by_element": {"Ga": {"coordination": 4.0, "bond_A": 1.945, "bader_charge_e": 1.66}, "Ca": {"coordination": 4.0, "bond_A": 2.229, "bader_charge_e": 1.44}, "Si": {"coordination": 4.0, "bond_A": 1.777, "bader_charge_e": 3.14}, "N": {"coordination": 3.8, "bond_A": 1.937, "bader_charge_e": -1.72}}}, "gap_eV": {"r²SCAN+rVV10": 2.29, "HSE06": 3.22}}, "uniform_reversal": {"by the layered hexagonal structure": {"motion": "Each buckled layer flattens, and buckles the other way.", "barrier_meV_per_formula_unit": {"r²SCAN+rVV10": 471.7, "r²SCAN": 478.7, "PBEsol": 443.9, "LDA": 459.4, "HSE06": 474.8}, "polarisation_uC_per_cm2": {"r²SCAN+rVV10": 133.1, "r²SCAN": 132.5, "PBEsol": 132.7, "LDA": 135.5}, "steepest_slope_as_a_field_there_and_back_MV_per_cm": {"r²SCAN+rVV10": [42.7, 43.0], "r²SCAN": [42.0, 42.5], "PBEsol": [41.1, 41.3], "LDA": [42.6, 42.7]}, "reversed_state's_energy_meV_per_formula_unit": {"r²SCAN+rVV10": 1.8, "r²SCAN": 1.8, "PBEsol": 1.8, "LDA": 1.9}, "r²SCAN+rVV10": {"anions'_mean_travel_against_the_cations_A": 1.277, "effective_charge_of_an_anion_over_that_travel_e": -2.97, "images": {"charge_switched_uC_per_cm2": [0.0, 6.2, 16.8, 34.5, 61.2, 95.2, 133.3, 171.8, 206.1, 232.6, 249.9, 260.3, 266.2], "energy_meV_per_formula_unit": [0.0, 23.1, 87.7, 187.6, 313.9, 427.0, 472.3, 425.9, 311.3, 185.7, 87.6, 24.1, 1.8], "largest_force_left_eV_per_A": 0.07}}, "top": {"r²SCAN+rVV10": {"a_A": 3.324, "c_A": 4.66, "c_over_a": 1.402, "mean_u": 0.5003, "least_and_most_buckling_of_a_column_A": [-0.01, 0.01], "volume_per_cation_site_A3": 22.29, "by_element": {"Ga": {"coordination": 3.6, "bond_A": 1.948, "bader_charge_e": 1.7}, "Ca": {"coordination": 4.6, "bond_A": 2.234, "bader_charge_e": 1.42}, "Si": {"coordination": 4.4, "bond_A": 1.853, "bader_charge_e": 3.12}, "N": {"coordination": 3.6, "bond_A": 1.945, "bader_charge_e": -1.75}}}, "gap_eV": {"r²SCAN+rVV10": 1.84, "HSE06": 2.67}}}}, "lowest_free_path_found": {"search": "PET-MAD relaxed 10 paths, towards 1 reversed state. The one that was kept, by its r²SCAN+rVV10 top, began as the route by the layered hexagonal structure, taken by single columns. It has 22 high summits in PET-MAD, of which r²SCAN+rVV10 refined 1.", "barrier_meV_per_formula_unit": {"r²SCAN+rVV10": 112.6, "r²SCAN": 106.5, "PBEsol": 103.7, "LDA": 111.0, "HSE06": 103.0}, "r²SCAN+rVV10": {"barrier_eV_per_cell": 5.4, "barrier_over_the_lowest_uniform_one": 0.24, "columns_at_the_top": {"under a fifth of the way": 7, "on their way": 1, "over four fifths of the way": 16}}, "top": {"r²SCAN+rVV10": {"a_A": 3.2, "c_A": 5.28, "c_over_a": 1.65, "mean_u": 0.5436, "least_and_most_buckling_of_a_column_A": [-0.72, 0.79], "volume_per_cation_site_A3": 23.41, "by_element": {"Ga": {"coordination": 3.9, "bond_A": 1.942, "bader_charge_e": 1.66}, "Ca": {"coordination": 3.9, "bond_A": 2.24, "bader_charge_e": 1.45}, "Si": {"coordination": 3.9, "bond_A": 1.791, "bader_charge_e": 3.12}, "N": {"coordination": 3.8, "bond_A": 1.935, "bader_charge_e": -1.72}}}, "gap_eV": {"r²SCAN+rVV10": 2.19, "HSE06": 3.12}}}, "changes": {"from": "GaN, stress-free", "the barrier to uniform reversal by the layered hexagonal structure, in meV per formula unit": {"r²SCAN+rVV10": -18.5, "r²SCAN": -16.7, "PBEsol": -24.2, "LDA": -27.6, "HSE06": -14.9, "methods_agree_on_the_sign": "yes"}, "the barrier on the lowest free path found, in meV per formula unit": {"r²SCAN+rVV10": -13.6, "r²SCAN": -13.5, "PBEsol": -14.8, "LDA": -15.6, "HSE06": -13.4, "methods_agree_on_the_sign": "yes"}, "the polarisation that reverses by the layered hexagonal structure, in μC/cm²": {"r²SCAN+rVV10": -1.1, "r²SCAN": -1.0, "PBEsol": -1.0, "LDA": -1.1, "methods_agree_on_the_sign": "yes"}}, "r²SCAN+rVV10_structure_at_the_top_by_the_layered_hexagonal_structure": {"cell_A": [[9.971, 0.0, 0.0], [0.0, 11.513, 0.0], [0.0, 0.0, 9.32]], "fractional_positions": {"Ga": "0.0020 0.0003 0.9729; 0.1689 0.2496 0.9728; 0.9991 0.1678 0.2167; 0.1670 0.4176 0.2190; 0.9970 0.0009 0.4654; 0.1649 0.2578 0.4649; 0.0004 0.1684 0.7216; 0.1632 0.4172 0.7177; 0.9995 0.4994 0.9722; 0.1653 0.7512 0.9725; 0.9973 0.6648 0.2174; 0.1659 0.9157 0.2257; 0.9974 0.4988 0.4661; 0.1615 0.7433 0.4658; 0.0001 0.6647 0.7207; 0.1633 0.9159 0.7129; 0.3333 0.9984 0.9714; 0.4986 0.2476 0.9638; 0.3358 0.1690 0.2248; 0.5006 0.4202 0.2194; 0.5010 0.2571 0.4752; 0.3306 0.1620 0.7138; 0.3323 0.5014 0.9645; 0.5013 0.7495 0.9706; 0.3351 0.6649 0.2198; 0.5028 0.9129 0.2258; 0.5055 0.7415 0.4682; 0.3290 0.6705 0.7175; 0.5015 0.9149 0.7134; 0.6654 0.9982 0.9716; 0.8323 0.2485 0.9719; 0.6645 0.1671 0.2180; 0.8302 0.4178 0.2173; 0.6704 0.9987 0.4673; 0.8322 0.2481 0.4668; 0.6687 0.1601 0.7210; 0.8382 0.4155 0.7217; 0.6686 0.5023 0.9625; 0.8343 0.7514 0.9712; 0.8318 0.9165 0.2173; 0.6685 0.5015 0.4763; 0.8342 0.7519 0.4667; 0.6733 0.6733 0.7202; 0.8370 0.9190 0.7209", "Ca": "0.3341 0.0001 0.4680; 0.4989 0.4186 0.7219", "Si": "0.3299 0.5032 0.4695; 0.6683 0.6648 0.2175", "N": "0.9987 0.0009 0.2170; 0.1651 0.2513 0.2151; 0.0017 0.1686 0.4697; 0.1710 0.4257 0.4625; 0.0001 0.0025 0.7216; 0.1670 0.2519 0.7229; 0.0000 0.1678 0.9689; 0.1700 0.4193 0.9731; 0.9987 0.4991 0.2161; 0.1661 0.7470 0.2167; 0.9953 0.6626 0.4683; 0.1467 0.9038 0.4654; 0.0003 0.4989 0.7224; 0.1640 0.7507 0.7220; 0.9987 0.6662 0.9701; 0.1655 0.9155 0.9734; 0.3359 0.9977 0.2107; 0.5025 0.2543 0.2184; 0.3322 0.1890 0.4642; 0.4926 0.4288 0.4641; 0.3311 0.9952 0.7288; 0.5007 0.2304 0.7217; 0.3329 0.1660 0.9753; 0.4973 0.4202 0.9794; 0.3322 0.5002 0.2521; 0.5114 0.7416 0.2178; 0.3339 0.6604 0.4622; 0.5202 0.9017 0.4714; 0.3114 0.5118 0.6816; 0.5025 0.7450 0.7211; 0.3336 0.6648 0.9739; 0.5006 0.9135 0.9682; 0.6658 0.9999 0.2166; 0.8319 0.2508 0.2203; 0.6649 0.1662 0.4670; 0.8317 0.4147 0.4650; 0.6703 0.9953 0.7227; 0.8320 0.2499 0.7187; 0.6669 0.1654 0.9722; 0.8325 0.4154 0.9741; 0.6671 0.5108 0.2172; 0.8235 0.7444 0.2190; 0.6721 0.6637 0.4408; 0.8343 0.9169 0.4630; 0.6885 0.5141 0.7230; 0.8363 0.7538 0.7190; 0.6685 0.6676 0.9971; 0.8345 0.9164 0.9754"}}, "run_times": ["one route's r²SCAN+rVV10 relaxations and elastic bands in our DFT code, with starts and steps from PET-MAD (96 atoms): 815 s on 8 vCPUs (AMD EPYC).", "a search for paths with PET-MAD, and its r²SCAN+rVV10 saddles in our DFT code, 2 runs (96 atoms): 2,393 to 6,011 s each on 16 vCPUs (Intel Xeon).", "r²SCAN+rVV10 single points in our DFT code, with a search for lower electronic states and Bader charges (96 atoms): 729 s on 8 vCPUs (Intel Xeon).", "the phases, bands and saddle relaxed again in r²SCAN, in our DFT code, with steps from PET-MAD (96 atoms): 816 s on 8 vCPUs (Intel Xeon).", "r²SCAN single points in our DFT code, with a search for lower electronic states (96 atoms): 180 s on 8 vCPUs (Intel Xeon).", "the phases, bands and saddle relaxed again in PBEsol, in our DFT code, with steps from PET-MAD (96 atoms): 399 s on 8 vCPUs (AMD EPYC).", "PBEsol single points in our DFT code, with a search for lower electronic states (96 atoms): 136 s on 8 vCPUs (AMD EPYC).", "the phases, bands and saddle relaxed again in LDA, in our DFT code, with steps from PET-MAD (96 atoms): 418 s on 8 vCPUs (Intel Xeon).", "LDA single points in our DFT code, with a search for lower electronic states (96 atoms): 464 s on 8 vCPUs (Intel Xeon).", "HSE06 single points in our DFT code, with a search for lower electronic states (96 atoms): 2,507 s on 16 vCPUs (Intel Xeon).", "r²SCAN+rVV10 single points in our DFT code, with a search for lower electronic states and Berry phases (96 atoms): 102 s on 16 vCPUs (AMD EPYC).", "r²SCAN single points in our DFT code, with a search for lower electronic states and Berry phases (96 atoms): 317 s on 8 vCPUs (Intel Xeon).", "PBEsol single points in our DFT code, with a search for lower electronic states and Berry phases (96 atoms): 170 s on 8 vCPUs (Intel Xeon).", "LDA single points in our DFT code, with a search for lower electronic states and Berry phases (96 atoms): 299 s on 8 vCPUs (Intel Xeon)."]}